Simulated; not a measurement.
{"formula": "Sr5InGe2", "space_group": "I4/mcm", "property": "surface energy and work function", "of": {"face": "(0 0 1)", "termination": "half a plane of In, with 2 Sr at 1.88 Å beneath it as cut"}, "method": {"name": "r²SCAN on a slab", "program": "dft", "known_error": "In our r²SCAN tests on four faces of Fe and Ni, work functions were 0.25 to 1.0 eV too low, and Fe's mean surface energy matched measurement; other magnets' are untested."}, "notes": ["The slab was started in the crystal's magnetic order, and no other was tried at the face.", "The surface stress is rough: in our test on one face of a metal, it went from 0.8 to 1.9 N/m with the mesh and the thickness.", "The moments are sizes, for each element's outermost atoms, however deep those lie. Each is within a sphere whose radius is about 0.4 of its atom's shortest bond, so a change in that bond at the face changes the value by that alone.", "The cut leaves half of one plane on each side, and a face that ends in a whole plane can have very different values.", "The cut breaks 14.5 Sr–In (3.60 to 4.08 Å) and 5.8 Sr–Sr (4.16 Å) bonds per nm², for the two new faces together.", "The slab is bare and stoichiometric. A learned potential (PET-OMat) chose its cut and starting positions, from which r²SCAN relaxed it. A reconstruction may have been missed, and no other thickness was tried."], "caution": "The crystal's structure or ground state is in some doubt; see the notes after the results.", "structure": {"cell": {"a": 8.318, "c": 16.331}, "sites": [["Sr", "4c", 0, 0, 0], ["Sr", "16l", 0.1755, 0.6755, 0.1346], ["In", "4a", 0, 0, 0.25], ["Ge", "8h", 0.3881, 0.8881, 0]], "relaxed_in": "r²SCAN", "starting_structure": "a calculated one from the Alexandria database", "slab": {"atoms": 32, "thickness_A": 16.3, "surface_cell": {"a": 8.32, "b": 8.32, "gamma": 90.0}}}, "values": {"surface_energy_J_per_m2": 0.61, "work_function_eV": 3.23, "tensile_surface_stress_averaged_over_directions_N_per_m": -0.2, "outer_atoms_move_out_from_slab_middle_A": {"In": -0.42}, "moment_within_spheres_of_topmost_atoms_μB": {"In": 0.66}, "their_moment_within_spheres_in_the_crystal_μB": {"In": 0.38}}, "ground_state": {"method": "r²SCAN", "program": "dft", "energy_above_hull_meV_per_atom": 18, "magnetic_order": "antiferromagnetic"}, "notes_on_the_results": {"notes": ["Another cut of this face gives 0.67 J/m², as the mean of its two sides.", "The remaining notes are on the crystal's structure and ground state.", "DFT often gives a metal weak moments that the real one lacks, so this one's may not be real."]}, "run_times": {"this_property": ["The learned potential PET-OMat, first guess at the structure, which DFT may not use (32 atoms): 8 s on 4 vCPUs (AMD EPYC).", "The learned potential PET-OMat, screening and relaxations of candidate slabs, 3 runs (at most 96 atoms): from 59 s (1 face) to 3.5 min (10 faces) on 16 vCPUs, summing to 5.5 min.", "r²SCAN relaxation in a fixed cell, 4 runs (spin-polarised, cell with vacuum): from 57 s (32 atoms, 25 k-points, 5 steps) to 19 min (64 atoms, 10 k-points, 6 steps) on 16 vCPUs, summing to 33 min.", "r²SCAN relaxation in a fixed cell, 3 runs (96 atoms, 8 k-points, spin-polarised, cell with vacuum): from 8.7 min (6 steps) to 18 min (5 steps) on 32 vCPUs (Intel Xeon), summing to 44 min.", "r²SCAN single point, 8 runs (spin-polarised): from 91 s (32 atoms, 189 k-points) to 25 min (96 atoms, 15 k-points, cell with vacuum) on 16 vCPUs, summing to 73 min.", "r²SCAN single point (96 atoms, 15 k-points, spin-polarised, cell with vacuum): 10 min on 32 vCPUs (Intel Xeon).", "Together these used 59 vCPU-hours.", "These runs were for 6 cuts of its faces together."]}}